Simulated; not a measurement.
{"reaction": "ZrCl3(OCH2CF3) → ZrCl3 + OCH2CF3", "what": "Loss of OCH2CF3 from trichloro(2,2,2-trifluoroethoxo)zirconium as a radical, in the gas", "ligands": {"OCH2CF3": "2,2,2-trifluoroethoxo"}, "about": "Each species is calculated as one uncharged molecule in vacuum, in its lowest form found, whatever its form in a real solid, liquid or vapour. Molecules are chosen to fill series, and some have never been made.", "series": ["Loss of OCH2CF3 from MCl3(OCH2CF3) as a radical, in the gas", "Loss of X from ZrCl3X as a radical, in the gas"], "method": {"program": "The DFT code, in Gaussian basis sets, with all electrons and scalar relativity (X2C).", "structures": "Shapes, conformers and spins were searched with the learned potential OrbMol-v2. The lowest few of each spin were then relaxed in PBE0-D3(BJ), which also gave the harmonic vibrations. That used x2c-TZVPPall on C and H, and the energies' basis on other atoms.", "energies": "Single points on those structures, each with a search for lower electronic states, in x2c-TZVPPall (quadruple zeta from K on) with added diffuse functions, and with no counterpoise correction. Open shells are unrestricted, and so is a singlet where that lowers it. Each species has the spin that is lowest in ωB97M-V, which is the main method. ωB97M(2) is a double hybrid. Its second-order term can fail badly for a partly filled d shell, above all in the first row.", "CCSD(T)": "On restricted Hartree–Fock orbitals, in x2c-TZVPPall, plus MP2's change on going to x2c-QZVPPall with added diffuse functions. Hf to Hg instead have cc-pwCVTZ-PP and cc-pwCVQZ-PP, with core potentials. The valence is correlated, with any shells just under it, and the rest is frozen. It isn't extrapolated to a complete basis.", "thermal_terms": "An ideal gas at 1 bar, of rigid rotors with PBE0-D3(BJ)'s unscaled harmonic vibrations. The entropy of modes under about 100 cm⁻¹ is damped by Grimme's formula. Only one conformer counts, so entropies and free energies of floppy molecules are rough. All the methods share these terms, and the spin–orbit shift.", "charges_and_bond_orders": "Intrinsic charges and spin populations come from the DFT code's own form of intrinsic atomic orbitals, and bond orders are Wiberg–Mayer indices in similar orbitals.", "spin_orbit_coupling": "Its shift is that of self-consistent two-component PBE0, in a triple-zeta basis with spin–orbit core potentials on heavy atoms. A light degenerate radical has its first-order lowering instead, and a free F, Cl or Br atom has its hydride's shift plus that lowering (an atom's from the DFT code's built-in PBE atom)."}, "check_against_measurements": "This reaction counts as unchecked, as the check had too few cases like it. On 30 measured transition metals' bond enthalpies (nearly all to F, Cl or methyl, and none of them to Zr or Hf), ωB97M-V is off by a mean of 18 kJ/mol (4.8%), and passes the marks that were set beforehand.", "check_of_the_search": "Of 139 random reactions that were searched again, with 2.5 times the effort and other random starts, 0 of 263 species and 2 of 32 saddles came out over 4 kJ/mol lower. The largest fall in a barrier was 41 kJ/mol (13%). The reaction enthalpies moved by a mean of 0.1 kJ/mol (0.04%). That leaves out 1 whose repeat hadn't ended.", "products_less_reactants": {"enthalpy_at_298_K_kJ_per_mol": {"ωB97M-V": 479.1, "PBE0-D3(BJ)": 466.7, "r²SCAN-D4": 466.8, "ωB97M(2)": 487.3, "CCSD(T)": 491.5}, "agreement": "The 5 values agree on its sign. They span 25 kJ/mol, or 5% of ωB97M-V's.", "its_parts_kJ_per_mol": {"ωB97M-V electronic energy": 492.2, "spin–orbit shift": -0.2, "PBE0-D3(BJ) zero-point energy": -12.7, "heating to 298 K": -0.2}, "PBE0-D3(BJ)_entropy_at_298_K_J_per_mol_K": 178, "ωB97M-V_Gibbs_energy_at_1_bar_kJ_per_mol": {"298 K": 426, "500 K": 387, "700 K": 349}, "D3(BJ)_dispersion's_part_of_PBE0's_value_kJ_per_mol": 11.4}, "the_broken_bond_in_PBE0-D3(BJ)": {"ligand": "OCH2CF3", "distances_Å": {"Zr–O": 1.883}, "bond_order": 1.08, "relaxed_force_constant_N_per_m": 425, "ligand's_intrinsic_charge_e": -0.3, "ligand's_Bader_charge_e": -0.6, "electronic_energy_to_part_the_unrelaxed_fragments_kJ_per_mol": 504, "their_relaxation_afterwards_kJ_per_mol": {"the rest": -21, "the ligand": -4}}, "ceilings_on_the_rate": {"method": "A rough ceiling, as no path was searched: the equilibrium constant, times the rate at which the two products would rejoin if every collision of hard spheres 5 Å across did so, and at most kT/h. A barrier to rejoining, a change of spin or the need to line up makes the real rate lower, perhaps by powers of ten. It's the forward rate alone, in the high-pressure limit, so a small molecule at a reactor's pressure can be far slower, and a surface far faster. The rates aren't checked against measurements, and an error of 10 kJ/mol changes one 8-fold at 300 °C. The methods share their entropies, whose error can be tenfold too, and isn't in the spread.", "200 °C": {"log10_of_the_rate_per_s": {"ωB97M-V": -33.7, "PBE0-D3(BJ)": -32.3, "r²SCAN-D4": -32.3, "ωB97M(2)": -34.6, "CCSD(T)": -35.0}, "spread_across_methods_in_powers_of_ten": 2.7, "in_ωB97M-V": {"set_by": "the products' parting", "ΔH_kJ_per_mol": 478, "log10_of_the_prefactor_of_exp(−ΔH/RT)_per_s": 19.1}}, "300 °C": {"log10_of_the_rate_per_s": {"ωB97M-V": -24.4, "PBE0-D3(BJ)": -23.3, "r²SCAN-D4": -23.3, "ωB97M(2)": -25.1, "CCSD(T)": -25.5}, "spread_across_methods_in_powers_of_ten": 2.3, "in_ωB97M-V": {"set_by": "the products' parting", "ΔH_kJ_per_mol": 477, "log10_of_the_prefactor_of_exp(−ΔH/RT)_per_s": 19.0}}, "400 °C": {"log10_of_the_rate_per_s": {"ωB97M-V": -17.9, "PBE0-D3(BJ)": -16.9, "r²SCAN-D4": -16.9, "ωB97M(2)": -18.5, "CCSD(T)": -18.8}, "spread_across_methods_in_powers_of_ten": 1.9, "in_ωB97M-V": {"set_by": "the products' parting", "ΔH_kJ_per_mol": 475, "log10_of_the_prefactor_of_exp(−ΔH/RT)_per_s": 19.0}}}, "species": [{"species": "ZrCl3(OCH2CF3)", "name": "trichloro(2,2,2-trifluoroethoxo)zirconium", "formula": "C2H2Cl3F3OZr", "spin": "singlet", "starts_relaxed": {"by the learned potential": 24, "by DFT, until clearly higher": 3}, "in_PBE0-D3(BJ)": {"bonds_to_the_centre": [{"ligand": "Cl", "count": 3, "distances_Å": {"Zr–Cl": 2.33}, "bond_order": 1.02, "relaxed_force_constant_N_per_m": 239, "ligand's_intrinsic_charge_e": -0.35}, {"ligand": "OCH2CF3", "count": 1, "distances_Å": {"Zr–O": 1.883}, "bond_order": 1.08, "relaxed_force_constant_N_per_m": 425, "ligand's_intrinsic_charge_e": -0.3}], "angles_degrees": {"Cl–Zr–Cl": [110, 111], "Cl–Zr–O": [108, 109]}, "centre's_charge_e": {"intrinsic": 1.37, "Bader": 2.46}, "dipole_moment_D": 2.51, "highest_filled_level_eV": -9.42, "orbital_gap_eV": 7.28, "zero_point_energy_kJ_per_mol": 134.4, "entropy_at_298_K_J_per_mol_K": 487, "strongest_harmonic_infrared_bands_[cm⁻¹,km/mol]": [[420, 246], [1194, 86], [1203, 280], [1226, 521], [1314, 298]], "atoms_Å": "Zr 0.000 0.000 0.000; Cl 1.379 -1.687 -0.824; Cl -2.189 -0.777 0.245; Cl 0.809 0.795 2.041; F 0.767 0.881 -3.852; C 1.107 2.016 -3.238; F 2.317 1.838 -2.702; F 1.199 2.977 -4.161; C 0.085 2.412 -2.190; O -0.020 1.433 -1.221; H -0.873 2.561 -2.695; H 0.407 3.359 -1.749"}}, {"species": "ZrCl3", "name": "zirconium trichloride", "formula": "Cl3Zr", "spin": "doublet", "⟨S²⟩_in_ωB97M-V": 0.751, "starts_relaxed": {"by the learned potential": 16, "by DFT, until clearly higher": 5}, "in_PBE0-D3(BJ)": {"bonds_to_the_centre": [{"ligand": "Cl", "count": 3, "distances_Å": {"Zr–Cl": 2.327}, "bond_order": 1.03, "relaxed_force_constant_N_per_m": 235, "ligand's_intrinsic_charge_e": -0.36}], "angles_degrees": {"Cl–Zr–Cl": [120]}, "centre's_charge_e": {"intrinsic": 1.07, "Bader": 1.92}, "centre's_intrinsic_spin_population": 1.05, "dipole_moment_D": 0.0, "highest_filled_level_eV": -6.25, "orbital_gap_eV": 3.61, "zero_point_energy_kJ_per_mol": 8.6, "entropy_at_298_K_J_per_mol_K": 342, "strongest_harmonic_infrared_bands_[cm⁻¹,km/mol]": [[423, 245]], "atoms_Å": "Zr 0.000 0.000 0.000; Cl 0.529 -2.262 0.126; Cl -2.108 0.664 -0.728; Cl 1.581 1.598 0.600"}}, {"species": "OCH2CF3", "name": "2,2,2-trifluoroethoxyl radical", "formula": "C2H2F3O", "smiles": "[O]CC(F)(F)F", "spin": "doublet", "⟨S²⟩_in_ωB97M-V": 0.754}], "run_times": ["search over shapes, conformers and spins, with the learned potential OrbMol-v2, 3 runs (4 to 12 atoms): 11 to 48 s each on 4 vCPUs (AMD EPYC, Intel Xeon).", "PBE0-D3(BJ) relaxations and vibrations, in the DFT code (12 atoms): 548 s on 8 vCPUs (AMD EPYC).", "single points in four functionals, with PBE0's charges and bond orders, in the DFT code (12 atoms): 132 s on 8 vCPUs (AMD EPYC).", "PBE0-D3(BJ) relaxations and vibrations, in the DFT code, 2 runs (4 to 8 atoms): 200 to 356 s each on 4 vCPUs (AMD EPYC).", "single points in four functionals, with PBE0's charges and bond orders, in the DFT code, 2 runs (4 to 8 atoms): 59 to 88 s each on 4 vCPUs (AMD EPYC).", "PBE0 single points without and with spin–orbit coupling, in the DFT code (12 atoms): 24 s on 8 vCPUs (AMD EPYC).", "CCSD(T) in a triple-zeta basis, and MP2 in a quadruple-zeta one, in the DFT code (12 atoms): 625 s on 16 vCPUs (AMD EPYC).", "PBE0 single points without and with spin–orbit coupling, in the DFT code, 2 runs (4 to 8 atoms): 27 to 41 s each on 4 vCPUs (AMD EPYC).", "CCSD(T) in a triple-zeta basis, and MP2 in a quadruple-zeta one, in the DFT code, 2 runs (4 to 8 atoms): 82 to 290 s each on 8 vCPUs (AMD EPYC).", "PBE0-D3(BJ) single points of the two unrelaxed fragments, in the DFT code (4 atoms): 17 s on 4 vCPUs (AMD EPYC)."]}